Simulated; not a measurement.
{"formula": "InAlP2", "space_group": "P-4m2", "property": "point defect", "of": {"defect": "interstitial Al"}, "method": {"name": "r²SCAN supercell at one k-point, searched from several starting structures in PBEsol, corrected for its size, and set against HSE06's band edges, with the energies of the states that are stable or nearly so from a larger supercell of 96 atoms", "program": "VASP 6.6.1, with our DFT code for the band edges and the permittivity, and pydefect 0.10.1 for the correction", "known_error": "This sort of defect wasn't checked systematically, but donors' levels deeper than 0.1 eV were 0.4 eV from measured ones on average, and anion vacancies' 0.6 eV; formation energies were 0.5 eV off for Schottky and Frenkel pairs, nearly all in halides, and a like calculation of neutral oxygen vacancies was 0.8 eV off; those tests had no larger supercell."}, "notes": ["The remaining notes are on the crystal's structure and ground state.", "The gap in r²SCAN is typically 20 to 30% too narrow, by our tests."], "caution": "Some of these results are doubtful; see the notes after them.", "values": {"host_band_gap_eV": 2.27, "stable_charges": [3, 2, 1, -1], "further_charges_may_be_stable": true, "transition_levels": [{"charges": "+3/+2", "above_valence_band_eV": 1.04, "below_conduction_band_eV": 1.23}, {"charges": "+2/+1", "above_valence_band_eV": 1.43, "below_conduction_band_eV": 0.84}, {"charges": "+1/-1", "above_valence_band_eV": 2.03, "below_conduction_band_eV": 0.24}], "formation_energy_with_fermi_level_at_valence_band_top_eV": {"+3": 0.05, "+2": 1.08, "+1": 2.51, "0": 4.62, "-1": 6.57}, "formation_energy_with_fermi_level_in_mid_gap_eV": 3.36, "growth_for_these_energies": {"favours_the_defect": "most", "chemical_potentials_from_elements_at_0_K_eV": {"Al": -0.74}, "in_equilibrium_with": ["the phases into which the crystal would decompose, in its place", "elemental In", "solid AlP from the Materials Project"]}, "opposite_growth": {"chemical_potentials_from_elements_at_0_K_eV": {"Al": -1.49}, "in_equilibrium_with": ["the phases into which the crystal would decompose, in its place", "elemental P", "solid InP from the Materials Project"], "adds_to_formation_energy_eV": 0.76}, "unpaired_electrons": {"+3": 0, "+2": 1, "+1": 0, "-1": 0}, "capture_of_a_carrier": {"charge_before": 3, "captures": "electron", "zero_phonon_line_eV": 1.23, "relaxation_energy_eV": 0.06, "mean_phonon_energy_meV": null, "huang_rhys_factor": null, "classical_barrier_to_nonradiative_capture_eV": null, "emission_peak_if_radiative_eV": 1.17, "emission_width_at_300_K_eV": 0.14}}, "structure": {"cell": {"a": 4.017, "c": 5.693}, "sites": [["In", "1a", 0, 0, 0], ["Al", "1c", 0.5, 0.5, 0.5], ["P", "2g", 0, 0.5, 0.2725]], "relaxed_in": "r²SCAN", "starting_structure": "a calculated one, made by putting other elements into a structure from the Materials Project or the Crystallography Open Database and relaxing it with the learned potential PET-OMat"}, "ground_state": {"method": "r²SCAN", "program": "our DFT code", "energy_above_hull_meV_per_atom": 14, "magnetic_order": "none"}, "notes_on_the_results": {"notes": ["Charges from +3 to −1 were calculated, in a supercell of 48 atoms whose images lie 10.6 Å apart. There, at one mean-value k-point, away from Γ, VASP relaxed 20 defect structures with PBEsol, and then, with r²SCAN, the best at each charge that the defect held. A relaxation stops, often at its first step in the second functional, once it is predicted to gain under 4 meV more in the first or 8 meV in the second, and that gain is counted. One that runs out of steps may have up to 50 meV left. The size correction (after Kumagai and Oba) uses a static permittivity of 10.9.", "Aligned by the mean electrostatic potential, HSE06's valence-band top lies 0.28 eV below r²SCAN's, and its conduction-band bottom 0.08 eV above r²SCAN's, whose gap is 1.92 eV with the supercell's settings. Unless it is said below, a deep level stays put while those edges move, so its depth changes by that edge's shift.", "With r²SCAN, VASP also relaxed the states that are stable or nearly so in a larger supercell, of 96 atoms whose images lie 13.9 Å apart, and corrected them likewise. That changed their energies by −0.03 eV at +3, −0.02 eV at +2, −0.04 eV at +1, +0.12 eV at 0 and +0.15 eV at −1. The results include those changes, while the structures, the relaxation that follows a capture and any other state's energy are the first cell's. Counting from the valence-band top, the first cell alone gave (+3/+2) at 1.03 eV; (+2/+1) at 1.45 eV; (+1/−1) at 1.93 eV.", "The level (+1/−1) takes more than one electron at once, but there the charge 0 lies 0.09 eV higher, so near that a negative U isn't shown.", "At a charge of +3, it has 4 P at 2.36 Å. At a charge of +2, with one unpaired electron, it has 4 P at 2.37 Å. At a charge of +1, it has 4 P at 2.40 Å. At a charge of −1, it has 3 P at 2.42 to 2.49 Å, 2 In at 2.84 to 2.93 Å and 2 Al at 2.85 Å, and one In atom has moved 1.6 Å away from it.", "These energies put the crystal 14 meV per atom above its competing phases of other formulas, which is within the functional's error, so it is taken as level with them, which narrows the chemical potentials' range or fixes them. From its element at 0 K, whatever else that would form, it costs 0.74 eV less.", "At a charge of +3 the defect can capture an electron from the conduction-band bottom, which frees 1.23 eV. The atoms then move, by 0.9 amu^½ Å in mass-weighted distance, and give 0.06 eV to phonons, so the emission peaks at 1.17 eV. Of that relaxation, 0.02 eV is the correction for the cell's size, mostly for the ions' polarisation beyond it. The motion and its forces are only those within the cell. They relax too little within the cell for the phonons' energy to be told from noise, but by a classical estimate the band is 0.14 eV wide at half its height at 300 K. As it came, that energy is 36 meV, for a Huang–Rhys factor of 1.8, which is only for information. The two states' parabolas cross 5.4 eV up, which is the classical barrier to capture without light. Any error in HSE06's gap passes into these energies. With so little relaxation the barrier can't be told from noise either. In our tests in GaN, this method's emission peaks were 0.15 to 0.9 eV too low.", "The size correction reaches 1.9 eV in the first supercell, so the energy at a charge of +3 is less sure. Each charge's spin was chosen in PBEsol, at a k-point that splits degenerate levels, so a higher one may be the true one. Only its likeliest places were calculated, so a lower one may have been missed. Only the nearest neighbours are listed, so longer bonds may be left out.", "The remaining notes are on the crystal's structure and ground state.", "Another structure of this formula, one from Alexandria in space group I-42d, lies 14 meV per atom below the crystal."]}, "run_times": {"this_property": ["Our DFT code, r²SCAN single point (4 atoms, 96 k-points): 8 s on 4 vCPUs (Intel Xeon Platinum 8259CL).", "Our DFT code, HSE06 single point with band energies (4 atoms, 108 k-points, bands at 2 k-points): 9 s on 16 vCPUs (AMD EPYC).", "Our DFT code, r²SCAN single point with band energies (4 atoms, 245 k-points, bands at 4 k-points): 7 s on 4 vCPUs (AMD EPYC 7R43).", "Our DFT code, r²SCAN DFPT Γ-point phonons, permittivity and Born charges with their ground state (4 atoms, 150 k-points, 700-point k-mesh for the density and further k-points of its own for the field's response): 51 s on 4 vCPUs (Intel Xeon).", "pydefect, finite-size charge corrections, 28 runs: 2 to 3 s each on 4 vCPUs, summing to 60 s.", "Its runs, timed or not, include those on the perfect crystal, and any on an element, but not those behind its hull of competing phases."]}}